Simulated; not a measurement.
{"formula": "La14MgAl", "space_group": "P4/mmm", "property": "Bader charges", "method": {"name": "r²SCAN, with Bader's analysis of the density", "program": "our DFT code", "known_error": "In our tests on over 100 crystals, our DFT code's and VASP's mean charges of an element differed by 0.01 e in the median, and by about 0.3 e at most, in perchlorates, where our DFT code's match a calculation with all the electrons."}, "notes": ["Sites are numbered by element in the order of the structure's list, and are given only where an element's atoms differ by 0.05 e or more.", "A Bader charge is not an oxidation state: in a salt it's usually smaller, and in an alloy it also counts how the atoms share the space.", "Our own script averages the atoms' charges, and gives any maximum of the density on a bond between two like atoms of a non-metal or metalloid to those atoms.", "Electrons between the atoms, as in an electride, count as an atom's unless the density has a maximum there."], "values": {"mean_charges_e": {"La": 0.15, "Mg": -0.56, "Al": -1.58}, "charges_of_unlike_sites_e": {"La1": -0.16, "La2": -0.09, "La3": 0.27, "La4": 0.03, "La5": 0.22}, "mean_basin_volumes_Å3": {"La": 34.6, "Mg": 30.3, "Al": 37.9}}, "structure": {"cell": {"a": 7.246, "c": 10.534}, "sites": [["La", "1a", 0, 0, 0], ["La", "1c", 0.5, 0.5, 0], ["La", "2e", 0, 0.5, 0.5], ["La", "2f", 0, 0.5, 0], ["La", "8r", 0.2566, 0.2566, 0.2599], ["Mg", "1b", 0, 0, 0.5], ["Al", "1d", 0.5, 0.5, 0.5]], "relaxed_in": "r²SCAN", "starting_structure": "a calculated one from the Alexandria database"}, "ground_state": {"method": "r²SCAN", "program": "our DFT code", "energy_above_hull_meV_per_atom": 42, "magnetic_order": "none"}, "run_times": {"this_property": ["Our DFT code, r²SCAN single point with Bader charges (16 atoms, 392 k-points): 32 s on 16 vCPUs (AMD EPYC)."]}}